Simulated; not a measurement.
{"formula": "LaGaO3", "space_group": "Pnma", "property": "an insulator's quasiparticle gap, with spin–orbit coupling", "method": {"name": "G₀W₀ with spin–orbit coupling, starting from the crystal as relaxed in r²SCAN", "program": "dft", "run_in": "G₀W₀ with spin–orbit coupling", "as_run": ["G₀W₀ from r²SCAN, by the DFT code, on the structure that r²SCAN relaxed in the DFT code, with the screening's full dependence on frequency and without phonons. Each band edge is then moved as spin–orbit coupling moves it in r²SCAN."], "by_quantity": ["band gap, least direct gap: G₀W₀ from r²SCAN, plus r²SCAN's shift by spin–orbit coupling"], "in_general": "One step of many-body perturbation theory corrects the band edges, usually r²SCAN's. With elements beyond Ni, each then moves as spin–orbit coupling moves it in r²SCAN. Excitons and phonons are left out. On 23 heavy-atom crystals it missed measured gaps by 0.2 eV on average and 0.9 at worst, mostly too wide. Beyond those, CsF's was 0.8 too narrow. Copper's filled d levels make gaps about 1 eV too narrow, probably partly because our basis is incomplete. The DFT code calculates the quasiparticle levels, and r²SCAN's with and without the coupling. Our own scripts extrapolate the first in plane waves and k-points, interpolate them onto the crystal's denser bands, and add the coupling's effect.", "caveats": ["r²SCAN puts the empty f levels of La among the d levels and mixes the two, which GW on fixed orbitals can't undo. Where those states form the conduction bottom, the gap can come out too wide. In our tests on eleven such crystals, a start from HSE06 gave from 0.7 eV less to 0.5 more than one from r²SCAN, and 0.2 less in the median, where in other wide gaps it gives 0.2 to 0.5 more.", "No parameter was fitted to measurement, but r²SCAN is G₀W₀'s usual start here because it came nearest to measured gaps in tests, which may have included this crystal."]}, "notes": ["G₀W₀ from r²SCAN, by the DFT code, on the structure that r²SCAN relaxed in the DFT code, with the screening's full dependence on frequency and without phonons. Each band edge is then moved as spin–orbit coupling moves it in r²SCAN.", "r²SCAN puts the empty f levels of La among the d levels and mixes the two, which GW on fixed orbitals can't undo. Where those states form the conduction bottom, the gap can come out too wide. In our tests on eleven such crystals, a start from HSE06 gave from 0.7 eV less to 0.5 more than one from r²SCAN, and 0.2 less in the median, where in other wide gaps it gives 0.2 to 0.5 more."], "structure": {"cell": {"a": 5.501, "b": 7.782, "c": 5.522}, "sites": [["La", "4c", 0.0203, 0.25, 0.4947], ["Ga", "4a", 0, 0, 0], ["O", "4c", -0.0086, 0.25, 0.9307], ["O", "8d", 0.2261, 0.5371, 0.7267]], "relaxed_in": "r²SCAN", "starting_structure": "a measured one from the Crystallography Open Database"}, "values": {"band_gap_by_G₀W₀_plus_r²SCAN's_shift_by_spin–orbit_coupling_in_eV": 5.86, "least_direct_gap_by_G₀W₀_plus_r²SCAN's_shift_by_spin–orbit_coupling_in_eV": 5.97, "excess_of_the_least_direct_gap_over_the_band_gap_by_G₀W₀_plus_r²SCAN's_shift_by_spin–orbit_coupling_in_eV": 0.11}, "notes_on_the_results": {"notes": ["Band gap in G₀W₀, with spin–orbit coupling: 5.86 eV, indirect, from the zone-boundary point k = (0.5, 0, 0.5) to Γ. The least direct gap is 5.97 eV, at Γ. Here k is in the reciprocal axes of the conventional cell. Without the coupling the band gap is 5.86 eV. The steps and the error that follow are of that gap.", "In r²SCAN, G₀W₀'s two edge states lie 4.39 eV apart. With bare exact exchange in place of r²SCAN's exchange and correlation they would lie 13.9 eV apart, so screening takes back 8.1 eV. The quasiparticles' weights Z are 0.78 at the top and 0.83 at the bottom.", "Convergence: 32 k-points, with the screening and the empty bands cut off at 100 eV, give an unconverged 5.62 eV. Extrapolating the mesh, from 16 and 32 points, changes that by 0.00 eV. Extrapolating the basis, by runs with harder PAW files and cutoffs of up to 260 eV on a coarser mesh, and by a remainder that is fitted to higher cutoffs in small cells, changes it by +0.24 eV. The numerical error is about ±0.07 eV, mostly from the basis."], "on_the_method": {"caveats": ["The numerical error is about ±0.07 eV, mostly from the basis."], "uncertainty_of_the_calculation": {"band gap": "0.07 eV"}}}, "run_times": {"this_calculation": ["G₀W₀@r²SCAN quasiparticle energies with their ground state, 4 runs (20 atoms): from 35 s (2 k-points, 621 bands, 100 eV screening cutoff) to 10 min (16 k-points, 621 bands, 100 eV screening cutoff) on 4 vCPUs (AMD EPYC), summing to 23 min.", "G₀W₀@r²SCAN quasiparticle energies with their ground state, 2 runs (20 atoms): 6.6 min (2 k-points, 2,351 bands, 260 eV screening cutoff) and 18 min (32 k-points, 621 bands, 100 eV screening cutoff) on 16 vCPUs.", "r²SCAN single point with band energies (20 atoms, 36 k-points, bands at 6 k-points): 6 s on 4 vCPUs (AMD EPYC).", "r²SCAN+SOC single point with band energies (20 atoms, 36 k-points, with a search for the band edges over many further k-points): 3.6 min on 16 vCPUs (AMD EPYC).", "Together these used 9.1 vCPU-hours."]}}